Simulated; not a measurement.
{"formula": "AgBiP2Se6", "space_group": "R-3", "property": "the gap in a hybrid that is tuned to an exact condition in this crystal", "method": {"name": "an optimally tuned hybrid, starting from the crystal as relaxed in r²SCAN+rVV10", "program": "Our DFT code; Quantum ESPRESSO 7.5 and the patched development version 8.0dev_s227 for the tuning; Wannier90 4.0.3", "run_in": "an optimally tuned hybrid with spin–orbit coupling", "in_general": "It is a PBE-based variant of Wing et al.'s hybrid (arXiv:2012.03278). Exact exchange has a share 1/ε∞ at long range. At short range it is tuned until removing an electron from a valence Wannier function costs its level's depth. Elements beyond Ni bring spin–orbit coupling. On 16 simple solids' measured cells, ours missed measured gaps by 0.13 eV on average, 0.4 at worst, allowing for omitted zero-point motion. Quantum ESPRESSO gives the energies, Wannier90 the function, pydefect the images' term and our DFT code the bands. Our own scripts find the share and the function's level and spread, and take spin–orbit coupling and off-mesh edges from a simpler hybrid.", "caveats": ["With r²SCAN's permittivity in place of a hybrid's, this version's gaps lay 0.1 eV under the published method's on average in 16 solids, and 0.3 eV under at most."]}, "notes": ["The crystal as relaxed in r²SCAN+rVV10 was calculated, with no atom moved, in a hybrid based on PBE whose share of exact exchange changes smoothly with the distance between electrons, from one value to another, and is half-way at 1.3 Å. That distance, set by a range parameter of 0.2 per bohr, is held fixed. Quantum ESPRESSO and Wannier90 tuned the share, and our DFT code gave the bands.", "None of the solids behind this hybrid's stated error has an element beyond Ba, so its error here may be larger."], "caution": "Some of these results are doubtful; see the notes after them.", "structure": {"cell": {"a": 6.665, "c": 40.044}, "sites": [["Ag", "6c", 0, 0, 0.0932], ["Bi", "6c", 0, 0, 0.4125], ["P", "6c", 0, 0, 0.2223], ["P", "6c", 0, 0, 0.2789], ["Se", "18f", 0.0009, 0.3746, 0.6274], ["Se", "18f", 0.0113, 0.6475, 0.8716]], "relaxed_in": "r²SCAN+rVV10", "starting_structure": "a measured one from the Crystallography Open Database"}, "values": {"band_gap_by_the_optimally_tuned_hybrid_in_eV": 1.79, "excess_of_the_least_direct_gap_over_the_band_gap_by_the_optimally_tuned_hybrid_in_eV": 0, "tuned_share_of_exact_exchange_at_short_range_in_%": 28.3, "spread_of_the_Wannier_function_that_it's_tuned_on_in_Å²": 2.51}, "notes_on_the_results": {"notes": ["At long range the share is 11.1%, the inverse of the electronic permittivity, which by perturbation theory in r²SCAN is 9.01, the mean of the principal values 6.32, 10.35 and 10.35. One share is a rough description of screening that differs so much by direction.", "The share at short range was tuned on a Wannier function of the topmost isolated valence bands (22 per formula unit). Of the functions nearest to Se, which make up 85% of the levels near the valence top, it had the highest mean level in a first trial. Its centre is at Se, and its spread is 2.51 Å².", "In exact theory, taking an electron out of the highest filled level costs just that level's depth. A solid's bands are too spread out to show whether a hybrid obeys this, so it is asked of the function. In a cell of 60 atoms, with 0.19 eV added for the hole's periodic images, taking the electron out cost 0.08 eV more than the depth at a share of 24%, and within 0.01 eV of the depth at a share of 28%. A straight line through those gives the tuned share, 28.3%. An error of a tenth in the images' term would move that by 1.1 points.", "Band gap in the tuned hybrid, with spin–orbit coupling: 1.79 eV, direct, at Γ. Without the coupling the band gap is 2.23 eV. The change that the coupling makes was found on a coarser k-mesh."]}, "run_times": {"this_calculation": ["Our DFT code, r²SCAN DFPT permittivity and Born charges with their ground state (20 atoms, 32 k-points, further k-points of its own for the field's response): 3.0 min on 16 vCPUs (AMD EPYC).", "pydefect, image-charge correction: 2 s on 4 vCPUs (AMD EPYC).", "Our DFT code, PBE-based global hybrid single point with band energies, 2 runs (20 atoms): 2.6 min (25 k-points, bands at 6 k-points) and 3.3 min (16 k-points, bands at 5 k-points) on 16 vCPUs.", "Our DFT code, range-separated hybrid single point, 2 runs (20 atoms): 83 s (16 k-points) and 2.2 min (25 k-points) on 16 vCPUs (Intel Xeon).", "Our DFT code, r²SCAN+SOC single point with band energies (20 atoms, 16 k-points, with a search for the band edges over many further k-points): 19 s on 16 vCPUs (Intel Xeon).", "Our DFT code, PBE-based global hybrid+SOC single point with band energies (20 atoms, 16 k-points, bands at 2 k-points): 31 min on 8 vCPUs (Intel Xeon)."]}}